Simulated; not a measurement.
{"formula": "GdRu2", "space_group": "P6_3/mmc", "property": "relaxed structure and ground state", "method": {"name": "rVV10", "program": "VASP 6.6.1", "in_general": "The crystal is relaxed with density functional theory in VASP, a plane-wave PAW code, using rVV10, a nonlocal van der Waals functional, with spin. DFT starts from a learned potential's guess (PET-MAD or PET-OMat) where that lies near the starting structure, and from the starting structure too where the guess goes far. A few collinear magnetic orders are tried wherever a moment survives, and the relaxation keeps the starting symmetry unless such an order lowers it. All this is at 0 K, for perfectly ordered crystals, without zero-point energy, spin–orbit coupling or a Hubbard U. VASP gives the energies, forces and stresses, and our own optimiser moves the atoms and the cell, with the stress corrected for the finite cutoff."}, "values": {"volume_Å3_per_atom": 18.49, "density_g_per_cm3": 10.76, "formation_energy_eV_per_atom": -0.277, "band_gap_eV": 0.0, "magnetic_order": "ferromagnetic", "net_spin_moment_μB_per_formula_unit": 6.76, "largest_atomic_spin_moment_μB": 7.0}, "structure": {"cell": {"a": 5.315, "c": 9.07}, "sites": [["Gd", "4f", "1/3", "2/3", 0.0672], ["Ru", "2a", 0, 0, 0], ["Ru", "6h", 0.8297, 0.6594, 0.25]], "relaxed_in": "rVV10", "starting_structure": "a calculated one from the Open Quantum Materials Database", "before_relaxation": {"space_group": "P6_3/mmc", "cell": {"a": 5.271, "c": 8.945}, "sites": [["Gd", "4f", "1/3", "2/3", 0.0667], ["Ru", "2a", 0, 0, 0], ["Ru", "6h", 0.8298, 0.6596, 0.25]]}}, "notes_on_the_results": {"notes": ["Relaxed GdRu₂: space group P6_3/mmc, 12 atoms in the primitive cell, 18.49 Å³ per atom, 10.76 g/cm³", "Neighbours: Gd has 12 Ru (9 at 3.13 and 3 at 3.25 Å) and 4 Gd (3 at 3.30 and 1 at 3.32 Å). Ru1 has 6 Ru at 2.76 Å and 6 Gd at 3.13 Å [icosahedron]. Ru2 has 6 Ru (2 at 2.60, 2 at 2.71 and 2 at 2.76 Å) and 6 Gd (4 at 3.13 and 2 at 3.25 Å) [icosahedron].", "Formation energy: −0.277 eV per atom, from hcp Gd (space group P6_3/mmc, antiferromagnetic in rVV10, unlike the real metal) and hcp Ru (space group P6_3/mmc).", "Magnetism: ferromagnetic, with a net moment of 6.76 μB per formula unit (μ₀M = 1.420 T). The moments within atomic spheres, whose radii are about 0.4 of each atom's shortest bond and so grow with it, are Gd 7.00, Ru1 −0.15, Ru2 −0.20 μB.", "This is the lowest state found from nine collinear starts. On the structure relaxed from parallel spins, rougher runs with fewer k-points give the states these energies in meV per Gd, by the share of Gd–Gd pairs that are opposed: parallel, 0; 3/4 at 3.30 Å and none at 5.32 Å, +5.3; 3/4 at 3.30 Å and 2/3 at 5.32 Å, +9.4; 1/4 at 3.30 Å and none at 5.32 Å, +10.1; all at 3.30 Å and none at 5.32 Å, +13.7. With each relaxed and with the full k-points, the best other state lies 7.3 meV per Gd higher. The list leaves out further states, from +10.2 up.", "Band gap (rVV10): none, so it is a metal. The density of states at the Fermi level, averaged over about 0.1 eV, is 1.18 per eV per atom. Its spin polarisation is 9%, in favour of the majority spin."]}, "run_times": {"this_calculation": ["VASP, rVV10 single point, 8 runs (12 atoms, spin-polarised): from 1.7 min (32 k-points, light settings) to 9.9 min (320 k-points) on 16 vCPUs, summing to 47 min.", "VASP, rVV10 single point, 5 runs (spin-polarised, light settings): from 10 min (24 atoms, 72 k-points) to 91 min (48 atoms, 48 k-points) on 32 vCPUs, summing to 2.4 h.", "The learned potential PET-OMat, finite-difference Hessian to precondition DFT's relaxation, 3 runs (12 atoms): 11 to 20 s each on 4 vCPUs (AMD EPYC), summing to 50 s.", "VASP, rVV10 relaxation, 3 runs (12 atoms, spin-polarised): from 13 min (144 k-points, 4 steps) to 25 min (320 k-points, 4 steps) on 16 vCPUs, summing to 56 min.", "VASP, rVV10 single point with band energies (12 atoms, 320 k-points, bands at 64 k-points, spin-polarised): 13 min on 16 vCPUs (Intel Xeon).", "Together these used 107 vCPU-hours."]}}